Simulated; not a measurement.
{"formula": "NbSe2", "space_group": "P-6m2", "property": "shifts of the vibrations at Γ with pressure", "method": {"name": "harmonic modes at Γ, from force constants by displacements in r²SCAN+rVV10, in cells with 2% less and more volume, with the shape and atoms relaxed, in the same magnetic order", "program": "The DFT code, with our own scripts for the modes and their slopes", "known_error": "In our only test on a metal, Sb, the slope was nearly twice the measured one, while in 14 insulators without moments, half of 62 measured slopes, all under 10 cm⁻¹ per GPa, were met within 0.4."}, "notes": ["A Grüneisen parameter is −d ln ν/d ln V, and a slope is that times the frequency over the bulk modulus, both at zero pressure and 0 K.", "Under 50 cm⁻¹ neither a Grüneisen parameter nor a slope counts as a value, since a small error in the forces can change them much.", "In our tests, two codes' Grüneisen parameters differed by up to 0.15 for lines above 170 cm⁻¹, and mostly by up to 0.4 for those from 90 to 150, and none under 90 was compared. For a line near 90 cm⁻¹ that pressure softens fast, they were −5.9 and −4.4.", "In our tests on 20 non-magnetic metals in r²SCAN, 1.5 times the k-points along each axis changed the highest line's Grüneisen parameter by 3% or less in 18, and by 10 and 14% in the other two.", "The k-points can move a metal's low modes far: in our tests a denser mesh raised one by half in one metal, and made a large imaginary one real in another.", "The remaining notes are on the crystal's structure and ground state.", "r²SCAN+rVV10 can give a metal moments that are too large, or that the real one lacks, and can choose the wrong order."], "caution": "Some of these results are doubtful; see the notes after them.", "values": {"highest_mode_slope_cm-1_per_GPa": 4.3, "highest_mode_gruneisen_parameter": 0.49, "least_gruneisen_parameter_of_modes_from_50_cm-1": 0.12, "modes": [{"frequency_cm-1": 17, "symmetry": "E″", "allowed_in": "Raman", "gruneisen_parameter": null, "slope_cm-1_per_GPa": null, "kinetic_energy_and_motion": "Se 63%, Nb 37%"}, {"frequency_cm-1": 17, "symmetry": "E′", "allowed_in": "Raman and infrared", "gruneisen_parameter": null, "slope_cm-1_per_GPa": null, "kinetic_energy_and_motion": "Se 63%, Nb 37%"}, {"frequency_cm-1": 24, "symmetry": "E′", "allowed_in": "Raman and infrared", "gruneisen_parameter": null, "slope_cm-1_per_GPa": null, "kinetic_energy_and_motion": "Se 62%, Nb 38%"}, {"frequency_cm-1": 31, "symmetry": "A2″", "allowed_in": "infrared", "gruneisen_parameter": null, "slope_cm-1_per_GPa": null, "kinetic_energy_and_motion": "Se 61%, Nb 39%"}, {"frequency_cm-1": 31, "symmetry": "A1′", "allowed_in": "Raman", "gruneisen_parameter": null, "slope_cm-1_per_GPa": null, "kinetic_energy_and_motion": "Se 62%, Nb 38%"}, {"frequency_cm-1": 45, "symmetry": "A2″", "allowed_in": "infrared", "gruneisen_parameter": null, "slope_cm-1_per_GPa": null, "kinetic_energy_and_motion": "Se 61%, Nb 39%"}, {"frequency_cm-1": 130, "symmetry": "E″", "allowed_in": "Raman", "gruneisen_parameter": 0.4, "slope_cm-1_per_GPa": 1.6, "kinetic_energy_and_motion": "Se 100%"}, {"frequency_cm-1": 131, "symmetry": "E″", "allowed_in": "Raman", "gruneisen_parameter": 0.5, "slope_cm-1_per_GPa": 2.1, "kinetic_energy_and_motion": "Se 100%"}, {"frequency_cm-1": 132, "symmetry": "E′", "allowed_in": "Raman and infrared", "gruneisen_parameter": 0.6, "slope_cm-1_per_GPa": 2.2, "kinetic_energy_and_motion": "Se 100%"}, {"frequency_cm-1": 133, "symmetry": "E″", "allowed_in": "Raman", "gruneisen_parameter": 0.7, "slope_cm-1_per_GPa": 2.6, "kinetic_energy_and_motion": "Se 100%"}, {"frequency_cm-1": 223, "symmetry": "A1′", "allowed_in": "Raman", "gruneisen_parameter": 0.27, "slope_cm-1_per_GPa": 1.7, "kinetic_energy_and_motion": "Se 100%"}, {"frequency_cm-1": 228, "symmetry": "A2″", "allowed_in": "infrared", "gruneisen_parameter": 0.46, "slope_cm-1_per_GPa": 3.0, "kinetic_energy_and_motion": "Se 100%"}, {"frequency_cm-1": 228, "symmetry": "A1′", "allowed_in": "Raman", "gruneisen_parameter": 0.45, "slope_cm-1_per_GPa": 3.0, "kinetic_energy_and_motion": "Se 100%"}, {"frequency_cm-1": 232, "symmetry": "A1′", "allowed_in": "Raman", "gruneisen_parameter": 0.64, "slope_cm-1_per_GPa": 4.3, "kinetic_energy_and_motion": "Se 100%"}, {"frequency_cm-1": 233, "symmetry": "E′", "allowed_in": "Raman and infrared", "gruneisen_parameter": 0.32, "slope_cm-1_per_GPa": 2.1, "kinetic_energy_and_motion": "Nb 63%, Se 37%; stretches Nb–Se"}, {"frequency_cm-1": 235, "symmetry": "E″", "allowed_in": "Raman", "gruneisen_parameter": 0.42, "slope_cm-1_per_GPa": 2.8, "kinetic_energy_and_motion": "Nb 63%, Se 37%; stretches Nb–Se"}, {"frequency_cm-1": 235, "symmetry": "E′", "allowed_in": "Raman and infrared", "gruneisen_parameter": 0.44, "slope_cm-1_per_GPa": 2.9, "kinetic_energy_and_motion": "Nb 63%, Se 37%; stretches Nb–Se"}, {"frequency_cm-1": 238, "symmetry": "E′", "allowed_in": "Raman and infrared", "gruneisen_parameter": 0.5, "slope_cm-1_per_GPa": 3.4, "kinetic_energy_and_motion": "Nb 63%, Se 37%; stretches Nb–Se"}, {"frequency_cm-1": 294, "symmetry": "A2″", "allowed_in": "infrared", "gruneisen_parameter": 0.12, "slope_cm-1_per_GPa": 1.0, "kinetic_energy_and_motion": "Nb 63%, Se 37%; stretches Nb–Se"}, {"frequency_cm-1": 297, "symmetry": "A2″", "allowed_in": "infrared", "gruneisen_parameter": 0.26, "slope_cm-1_per_GPa": 2.2, "kinetic_energy_and_motion": "Nb 61%, Se 39%; stretches Nb–Se"}, {"frequency_cm-1": 297, "symmetry": "A1′", "allowed_in": "Raman", "gruneisen_parameter": 0.33, "slope_cm-1_per_GPa": 2.8, "kinetic_energy_and_motion": "Nb 62%, Se 38%; stretches Nb–Se"}, {"frequency_cm-1": 301, "symmetry": "A2″", "allowed_in": "infrared", "gruneisen_parameter": 0.49, "slope_cm-1_per_GPa": 4.3, "kinetic_energy_and_motion": "Nb 60%, Se 40%; stretches Nb–Se"}], "bulk_modulus_GPa": 35, "percent_change_of_axes_for_1_percent_of_volume": {"a": 0.13, "c": 0.74}}, "measured": ["Measured on NbSe2 (P63/mmc): bulk modulus 41 GPa."], "structure": {"cell": {"a": 3.474, "c": 25.723}, "sites": [["Nb", "1a", 0, 0, 0], ["Nb", "1d", "1/3", "2/3", 0.5], ["Nb", "2g", 0, 0, 0.2488], ["Se", "2g", 0, 0, 0.4351], ["Se", "2h", "1/3", "2/3", 0.0648], ["Se", "2i", "2/3", "1/3", 0.1842], ["Se", "2i", "2/3", "1/3", 0.3138]], "relaxed_in": "r²SCAN+rVV10", "starting_structure": "a measured one from the Crystallography Open Database"}, "ground_state": {"method": "r²SCAN+rVV10", "program": "dft", "energy_above_hull_meV_per_atom": 0, "magnetic_order": "ferromagnetic", "kind_of_order_is_decided_in_this_method": false}, "notes_on_the_results": {"notes": ["If it's really a metal, free electrons largely hide the infrared lines.", "The lowest frequency is too near zero to tell whether the crystal would distort, since for such a vibration a real one under 20 cm⁻¹ can't be told from an imaginary one.", "A separate calculation of its harmonic spectrum, by frozen waves, found no imaginary mode at its own wavevectors.", "The remaining notes are on the crystal's structure and ground state.", "The magnetic order is undecided, since the lowest states are too close to rank with confidence."]}, "run_times": {"this_property": ["r²SCAN+rVV10 relaxation in a fixed cell, 5 runs (12 atoms, 392 k-points, spin-polarised): from 33 s (1 step) to 68 s (4 steps) on 16 vCPUs, summing to 4.3 min.", "r²SCAN+rVV10 finite-difference Γ-point phonons with their ground state, 3 runs (12 atoms, 392 k-points, spin-polarised): 18 to 20 min each on 16 vCPUs (AMD EPYC), summing to 58 min.", "Together these used 17 vCPU-hours."]}}